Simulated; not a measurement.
{"formula": "Na4Pa3NbN8", "space_group": "R-3m", "property": "effective masses", "method": {"name": "r²SCAN without spin–orbit coupling or phonons, as the bare bands' conductivity masses, averaged over each edge's carriers at 300 K", "program": "The DFT code and BoltzTraP2 26.3.1"}, "notes": ["A carrier's mass is the harmonic mean over directions.", "The distance to the next band is the least at one k-point, among the states within 0.1 eV of the edge.", "The calculated cell is nearly 4 copies of a smaller one. That folds the bands, so the next band can be the same one, brought from another wavevector.", "In reality an actinide's 5f bands are much changed by spin–orbit coupling and by correlation, which are left out, so the figures for any edge that is made of them are only a rough guide.", "The remaining notes are on the crystal's structure and ground state.", "Few compounds of Pa have been made, so a missing competing phase is likelier than usual.", "The gap in r²SCAN is typically 20 to 30% too narrow, by our tests.", "With spin–orbit coupling a gap in r²SCAN is usually too narrow, so it needn't be nearer the real one than the gap without."], "caution": "Some of these results are doubtful; see the notes after them.", "values": {"electron_mass_mₑ": 4.4, "electron_masses_by_direction_mₑ": {"in the ab plane": 3.9, "along c": 5.6}, "electron_density_of_states_mass_mₑ": 11, "effective_density_of_conduction_states_at_300_K_per_cm3": 9.6e+20, "distance_to_the_next_conduction_band_eV": 0.01, "hole_mass_mₑ": 0.83, "hole_masses_by_direction_mₑ": {"in the ab plane": 0.59, "along c": 4.4}, "hole_density_of_states_mass_mₑ": 1.7, "effective_density_of_valence_states_at_300_K_per_cm3": 5.7e+19, "distance_to_the_next_valence_band_eV": 0.0}, "structure": {"cell": {"a": 6.916, "c": 16.926}, "sites": [["Na", "3a", 0, 0, 0], ["Na", "9e", 0.5, 0, 0], ["Pa", "9d", 0.5, 0, 0.5], ["Nb", "3b", 0, 0, 0.5], ["N", "6c", 0, 0, 0.23], ["N", "18h", 0.1588, 0.8412, 0.5623]], "relaxed_in": "r²SCAN", "starting_structure": "a calculated one from the Alexandria database"}, "ground_state": {"method": "r²SCAN", "program": "dft", "energy_above_hull_meV_per_atom": 41, "magnetic_order": "none"}, "notes_on_the_results": {"notes": ["Two bands meet at the valence top, to within 5 meV."], "on_the_method": {"known_error": "We have no test on bands as narrow as its electrons', whose masses depend strongly on the functional, and whose real carriers often hop as small polarons."}}, "run_times": {"this_property": ["r²SCAN single point with band energies (16 atoms, 50 k-points, bands at 32 k-points): 24 s on 4 vCPUs (Intel Xeon).", "r²SCAN single point with band energies, 4 runs (16 atoms, 50 k-points): from 19 s (bands at 197 k-points) to 32 s (bands at 320 k-points) on 16 vCPUs (Intel Xeon), summing to 99 s.", "BoltzTraP2, band interpolation and Boltzmann transport (16 atoms, 6 bands, 438 irreducible k-points): 5 s on 4 vCPUs (AMD EPYC).", "Together these used 28 vCPU-minutes."]}}